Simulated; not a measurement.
{"material": "amorphous In₅₆Sn₄₄ oxide", "family": "amorphous oxide semiconductors", "design": {"base": "In", "second": "Sn", "second_percent": 44, "third": null, "third_percent": 0, "fourth": null, "fourth_percent": 0}, "nominal_atomic_percent": {"In": 20.59, "O": 63.24, "Sn": 16.18}, "method": "One cell of this glass, which learned potentials quenched from the melt and DFT then relaxed. One cell's values scatter about the glass's. Springs kept the hot anions from pairing. So fast a quench leaves more disorder than a real glass has, and the composition may really crystallise or unmix. VASP then calculated the cells in r²SCAN+rVV10 at one k-point, without spin. A cell counts as relaxed if no force is over 0.15 eV/Å. A learned potential proposes how the ions follow a strain or a field, and directions in which it slides are pinned. That can leave one cell's modulus a fifth too high. The moduli are Voigt's averages, an upper bound. Neighbours are counted within 1.32 times the cation's usual distance to its three nearest anions, and their means are over the cations. The mean bond length averages each kind of bond's median. The formation energy is from the elements' crystals and molecules, whose runs had their own cutoff and k-meshes, with no correction. The electrons' responses are plain r²SCAN's. The spectrum is of independent electrons on a finer mesh, with the empty bands raised by HSE06's shift. Tauc's line is fitted where α is 30,000 to 200,000 per cm, and no gap is given where it ends well below the cells' lowest transitions. The index is at 633 nm, from ε∞ in a finite field, with that spectrum's dispersion.", "check_against_measurements": {"summary": "Against measurements on dense films and bulk glasses of oxides and oxynitrides, this method's mean error, and its root-mean-square error in a change, were: density 1% low and 5% (45 cases); Young's modulus 18% low and 21% (29 cases); index 1% high and 3% (34 cases); dielectric constant κ 3% low and 37% (76 cases); Tauc gap 13% low and 23% (31 cases, and 1 with no value). Over amorphous materials of all sorts, they were 1% high and 2% for 50 bond lengths, and 1% high and 13% for 53 coordination numbers. No formation energy or thermal conductivity was compared.", "properties": {"density": {"bar": "met", "least_change_taken_as_resolved": "12%"}, "Young's modulus": {"bar": "missed, with an error in a change of 21% (23% among films), against a bar of 11% and 64% for predicting no change", "least_change_taken_as_resolved": "26%"}, "refractive index": {"bar": "missed, with an error in a change of 4.1% among films, against a bar of 3.5% and 19% for predicting no change", "least_change_taken_as_resolved": "7%"}, "dielectric constant κ": {"bar": "missed, with an error in a change of 37% (45% among films), against a bar of 15% and 90% for predicting no change", "least_change_taken_as_resolved": "57%"}, "mean bond length": {"bar": "missed, with an error in a change of 2.7% among films, against a bar of 2% and 22% for predicting no change", "least_change_taken_as_resolved": "4%"}, "mean coordination number": {"bar": "missed, with an error in a change of 13% (15% among films), against a bar of 10% and 69% for predicting no change", "least_change_taken_as_resolved": "17%"}}}, "atoms_in_the_cell": {"In": 20, "O": 62, "Sn": 16}, "density_g_per_cm3": 6.632, "youngs_modulus_gpa": 125.514, "mean_coordination": 5.861, "mean_bond_length_angstrom": 2.123, "formation_energy_ev_per_atom": -1.773, "bulk_modulus_gpa": 119.276, "shear_modulus_gpa": 47.377, "failures": [], "structure_from_the_learned_potential": {"cubic_cell_side_angstrom": 10.919, "positions_angstrom": {"In": [[3.099, 4.804, 3.948], [2.398, 3.291, 7.15], [7.895, 9.827, 0.794], [8.069, 1.882, 2.732], [0.058, 4.792, 1.427], [6.065, 3.007, 5.596], [7.796, 5.038, 3.261], [0.216, 5.673, 5.182], [9.905, 10.822, 4.567], [7.876, 4.459, 10.155], [0.089, 2.8, 3.83], [0.273, 10.639, 1.525], [6.585, 10.188, 5.27], [5.111, 6.784, 5.352], [10.229, 8.279, 6.581], [10.171, 7.512, 0.262], [2.526, 7.892, 0.458], [5.043, 6.425, 9.285], [0.376, 5.147, 9.067], [5.226, 7.884, 2.536]], "O": [[3.851, 10.25, 7.5], [9.422, 3.726, 2.656], [1.284, 3.244, 0.555], [7.332, 7.086, 3.079], [5.374, 1.028, 5.204], [9.937, 6.519, 2.115], [8.224, 7.946, 10.616], [6.345, 5.218, 5.65], [9.414, 9.259, 2.025], [8.153, 10.453, 9.666], [10.793, 10.374, 6.619], [10.134, 1.151, 2.69], [5.47, 0.382, 9.738], [0.607, 3.834, 5.973], [7.894, 0.374, 4.166], [1.059, 6.272, 10.888], [4.52, 2.148, 0.512], [2.061, 2.201, 3.514], [2.94, 10.232, 4.966], [9.914, 8.772, 8.646], [9.086, 1.336, 8.021], [6.997, 4.793, 1.157], [4.89, 5.877, 3.258], [0.42, 6.549, 7.254], [4.477, 6.781, 7.294], [0.701, 10.027, 3.534], [4.572, 6.842, 0.606], [3.023, 2.351, 9.0], [5.874, 8.374, 9.25], [0.484, 2.963, 8.514], [2.392, 5.105, 8.22], [6.745, 3.273, 3.586], [6.92, 5.568, 8.683], [6.065, 9.506, 1.689], [3.842, 3.425, 5.373], [3.087, 7.835, 9.226], [3.826, 9.739, 0.217], [7.135, 10.184, 7.327], [9.769, 5.069, 10.6], [0.156, 7.622, 4.499], [2.993, 8.058, 2.598], [8.213, 7.425, 7.135], [2.002, 0.728, 0.678], [10.447, 0.781, 10.562], [3.487, 4.099, 2.033], [5.402, 8.63, 4.575], [10.072, 1.821, 5.349], [1.751, 8.575, 6.427], [2.776, 6.542, 5.179], [7.13, 0.866, 1.179], [0.733, 8.963, 0.374], [7.996, 3.399, 6.412], [4.782, 4.536, 10.184], [9.485, 4.674, 7.973], [7.028, 2.594, 9.821], [8.865, 8.989, 5.031], [5.671, 2.191, 7.654], [4.071, 0.889, 2.639], [2.222, 1.469, 6.19], [9.038, 5.811, 4.995], [1.034, 4.764, 3.397], [1.284, 0.102, 8.733]], "Sn": [[4.941, 2.623, 9.519], [9.174, 7.795, 3.454], [7.126, 0.967, 8.516], [5.051, 4.99, 1.265], [5.159, 0.262, 1.037], [10.181, 10.733, 8.811], [1.265, 1.774, 9.997], [7.787, 8.588, 8.711], [7.937, 5.43, 6.858], [1.975, 8.619, 4.214], [2.486, 6.947, 7.368], [4.304, 9.615, 9.232], [2.804, 2.261, 1.646], [3.507, 1.209, 4.601], [1.992, 10.541, 6.869], [9.887, 2.901, 7.0]]}}, "structure_relaxed_by_dft": {"cubic_cell_side_angstrom": 10.911, "positions_angstrom": {"In": [[3.095, 4.769, 3.944], [2.425, 3.282, 7.138], [7.863, 9.806, 0.786], [8.047, 1.893, 2.721], [0.063, 4.826, 1.428], [6.077, 2.963, 5.585], [7.741, 5.029, 3.306], [0.246, 5.681, 5.183], [9.877, 10.818, 4.566], [7.888, 4.448, 10.143], [0.077, 2.819, 3.821], [0.237, 10.643, 1.52], [6.581, 10.168, 5.265], [5.088, 6.747, 5.345], [10.192, 8.255, 6.587], [10.173, 7.507, 0.153], [2.511, 7.895, 0.45], [5.042, 6.412, 9.27], [0.402, 5.125, 9.054], [5.215, 7.861, 2.531]], "O": [[3.859, 10.262, 7.484], [9.399, 3.772, 2.667], [1.271, 3.255, 0.551], [7.349, 7.073, 3.049], [5.353, 0.999, 5.208], [10.027, 6.61, 2.066], [8.186, 7.914, 10.614], [6.357, 5.197, 5.633], [9.362, 9.334, 2.069], [8.154, 10.442, 9.663], [10.769, 10.336, 6.647], [10.11, 1.183, 2.687], [5.478, 0.376, 9.723], [0.631, 3.85, 5.982], [7.879, 0.483, 4.263], [1.09, 6.271, 10.845], [4.508, 2.142, 0.507], [2.063, 2.233, 3.516], [2.93, 10.226, 4.949], [9.923, 8.74, 8.691], [9.088, 1.33, 8.011], [6.993, 4.772, 1.153], [4.901, 5.854, 3.259], [0.419, 6.546, 7.279], [4.477, 6.791, 7.289], [0.681, 10.019, 3.524], [4.562, 6.831, 0.595], [3.032, 2.333, 8.994], [5.857, 8.369, 9.24], [0.494, 2.95, 8.506], [2.414, 5.091, 8.209], [6.687, 3.26, 3.563], [6.916, 5.553, 8.668], [6.037, 9.484, 1.687], [3.858, 3.408, 5.369], [3.06, 7.855, 9.207], [3.798, 9.748, 0.214], [7.132, 10.161, 7.327], [9.77, 5.1, 10.587], [0.143, 7.634, 4.515], [2.973, 8.031, 2.598], [8.221, 7.408, 7.153], [1.981, 0.733, 0.692], [10.432, 0.799, 10.542], [3.474, 4.103, 2.014], [5.403, 8.6, 4.568], [10.181, 1.787, 5.382], [1.767, 8.563, 6.419], [2.745, 6.492, 5.193], [7.099, 0.855, 1.198], [0.717, 8.976, 0.361], [8.016, 3.375, 6.372], [4.776, 4.523, 10.163], [9.479, 4.653, 7.98], [7.038, 2.583, 9.814], [8.823, 8.985, 5.015], [5.686, 2.197, 7.64], [4.058, 0.892, 2.643], [2.214, 1.463, 6.192], [9.047, 5.803, 5.012], [1.034, 4.777, 3.384], [1.304, 0.085, 8.741]], "Sn": [[4.95, 2.607, 9.509], [9.182, 7.804, 3.424], [7.134, 0.96, 8.508], [5.047, 4.977, 1.25], [5.135, 0.256, 1.043], [10.186, 10.714, 8.803], [1.271, 1.772, 9.988], [7.773, 8.582, 8.712], [7.942, 5.413, 6.852], [1.957, 8.622, 4.208], [2.482, 6.938, 7.369], [4.29, 9.614, 9.22], [2.794, 2.267, 1.643], [3.494, 1.211, 4.6], [1.99, 10.526, 6.867], [9.897, 2.893, 6.995]]}}, "run_times": ["melt and quench on the learned potential PET-MAD-S 1.6, 3 runs (98 atoms): 7,139 to 14,833 s each on 4 vCPUs (Intel Xeon).", "r²SCAN+rVV10 relaxation in VASP, 6 runs (98 to 103 atoms): 444 to 2,503 s each on 16 vCPUs (AMD EPYC, Intel Xeon).", "r²SCAN response to a field in VASP, 4 runs (98 to 103 atoms): 1,370 to 4,574 s each on 16 vCPUs (AMD EPYC, Intel Xeon).", "r²SCAN+rVV10 force constants in VASP, 4 runs (98 to 103 atoms): 835 to 1,515 s each on 16 vCPUs (AMD EPYC, Intel Xeon).", "r²SCAN+rVV10 elastic constants in VASP, 6 runs (98 to 103 atoms): 1,243 to 1,827 s each on 16 vCPUs (AMD EPYC, Intel Xeon).", "HSE06 levels in VASP, 4 runs (98 to 103 atoms): 291 to 472 s each on 16 vCPUs (AMD EPYC, Intel Xeon).", "r²SCAN optical spectrum in VASP, 4 runs (98 to 103 atoms): 1,121 to 1,787 s each on 16 vCPUs (AMD EPYC, Intel Xeon).", "melt and quench on the learned potential PET-MAD-S 1.6 (with VASP's single points, to correct its pressure), 3 runs (98 to 103 atoms): 2,922 to 6,002 s each on 16 vCPUs (AMD EPYC, Intel Xeon)."]}